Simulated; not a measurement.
{"formula": "HfZrTiNiPd3As4", "space_group": "Pm", "property": "electric field gradients and quadrupole couplings", "method": {"name": "r²SCAN", "program": "our DFT code", "known_error": "In our tests on 74 crystals, 83 quadrupole couplings of various elements lay typically 10% from the measured ones, and within 25% four times in five, though small ones can be far off."}, "notes": ["The gradients are for atoms at rest. Vzz is the tensor's principal value of largest size. A coupling is the size of eQVzz/h, for the isotope's tabulated quadrupole moment Q (Stone, IAEA, INDC(NDS)-0833, 2021). A site's number counts its element's sites in the structure's order.", "Spin–orbit coupling is left out, which can move the gradients at and beside Hf. In our tests it moved some heavy elements' by next to nothing, and Bi's in Bi₂Se₃ by over half.", "The gradient at Ni is less sure than the known error says. In our repeats of gradients over 0.3 × 10²¹ V/m² that passed our other checks, our DFT code's and VASP's sizes differed by over a quarter at 17 of 48 sites of Ni and 12 of 44 of Ir, against 4% of all others."], "caution": "Some of these results are doubtful; see the notes after them.", "structure": {"cell": {"a": 6.458, "b": 3.849, "c": 7.562, "beta": 90.14}, "sites": [["Hf", "1a", 0, 0, 0], ["Zr", "1b", 0.083, 0.5, 0.383], ["Ti", "1a", 0.5034, 0, 0.8778], ["Ni", "1b", 0.1696, 0.5, 0.7519], ["Pd", "1a", 0.3924, 0, 0.2658], ["Pd", "1a", 0.9106, 0, 0.6349], ["Pd", "1b", 0.6878, 0.5, 0.1311], ["As", "1a", 0.3111, 0, 0.5916], ["As", "1a", 0.7892, 0, 0.3213], ["As", "1b", 0.2908, 0.5, 0.0493], ["As", "1b", 0.7685, 0.5, 0.8064]], "relaxed_in": "r²SCAN", "starting_structure": "a calculated one from the Open Quantum Materials Database"}, "values": {"sites": {"Hf": {"Vzz_1e21_V_per_m2": -7.23, "asymmetry": 0.16, "isotope": "177Hf", "quadrupole_coupling_size_MHz": 590, "highest_NQR_line_MHz": 126}, "Zr": {"Vzz_1e21_V_per_m2": 4.69, "asymmetry": 0.48, "isotope": "91Zr", "quadrupole_coupling_size_MHz": 20.0, "highest_NQR_line_MHz": 5.75}, "Ti": {"Vzz_1e21_V_per_m2": -2.04, "asymmetry": 0.39, "isotope": "49Ti", "quadrupole_coupling_size_MHz": 12.2, "highest_NQR_line_MHz": 2.57}, "Ni": {"Vzz_1e21_V_per_m2": 3.36, "asymmetry": 0.24, "isotope": "61Ni", "quadrupole_coupling_size_MHz": 13.1, "highest_NQR_line_MHz": 6.63}, "Pd1": {"Vzz_1e21_V_per_m2": null}, "Pd2": {"Vzz_1e21_V_per_m2": null}, "Pd3": {"Vzz_1e21_V_per_m2": null}, "As1": {"Vzz_1e21_V_per_m2": 13.7, "asymmetry": 0.72, "Vzz_axis": "at 54° to its shortest bond (to Ni)", "isotope": "75As", "quadrupole_coupling_size_MHz": 103, "highest_NQR_line_MHz": 56.0}, "As2": {"Vzz_1e21_V_per_m2": -2.21, "asymmetry": 0.41, "Vzz_axis": "along b", "isotope": "75As", "quadrupole_coupling_size_MHz": 16.6, "highest_NQR_line_MHz": 8.52}, "As3": {"Vzz_1e21_V_per_m2": 5.81, "asymmetry": 0.46, "Vzz_axis": "at 14° to its shortest bond (to Ni)", "isotope": "75As", "quadrupole_coupling_size_MHz": 43.7, "highest_NQR_line_MHz": 22.6}, "As4": {"Vzz_1e21_V_per_m2": 9.87, "asymmetry": 0.1, "Vzz_axis": "towards a neighbouring Pd", "isotope": "75As", "quadrupole_coupling_size_MHz": 74.2, "highest_NQR_line_MHz": 37.2}}}, "ground_state": {"method": "r²SCAN", "program": "our DFT code", "energy_above_hull_meV_per_atom": 17, "magnetic_order": "none"}, "notes_on_the_results": {"notes": ["In 10²¹ V/m², Vzz comes out as −3.55 (asymmetry 0.74) at Pd1, −2.98 (asymmetry 0.46) at Pd2 and +1.75 (asymmetry 0.55) at Pd3. That isn't given as a value, since it's what is left of large parts that cancel, on which our codes have disagreed.", "By Löwdin's projections, As1's p orbital along the axis of Vzz holds 1.17 electrons, and the two across it 1.31 each on average; As3's p orbital along the axis of Vzz holds 1.29 electrons, and the two across it 1.32 each on average; As4's p orbital along the axis of Vzz holds 1.21 electrons, and the two across it 1.31 each on average. These counts move charge from anions to cations, so they compare only between sites with like neighbours, and to about 0.03 electron. In our tests an imbalance of under 0.2 electron followed the gradient poorly.", "At Hf, Zr, Ti and Ni, a coarser mesh of k-points may change the gradient by up to a quarter, or by 0.04 × 10²¹ V/m² where it is small."]}, "run_times": {"this_property": ["Our DFT code, r²SCAN single point with electric field gradients, 2 runs (11 atoms): 37 s (448 k-points) and 68 s (1,008 k-points) on 16 vCPUs (Intel Xeon).", "Our DFT code, r²SCAN single point (11 atoms, 448 k-points): 60 s on 16 vCPUs (Intel Xeon).", "Together these used 44 vCPU-minutes."]}}